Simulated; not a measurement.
{"formula": "GeSi3", "space_group": "P-4m2", "property": "point defect", "of": {"defect": "P on Ge's site"}, "method": {"name": "r²SCAN supercell at one k-point, searched from several starting structures in PBEsol, corrected for its size, and set against HSE06's band edges, with the energies of the states that are stable or nearly so from a larger supercell of 96 atoms", "program": "VASP 6.6.1, with our DFT code for the band edges and the permittivity, and pydefect 0.10.1 for the correction", "known_error": "Twenty donors' levels were 0.15 eV from measured ones on average, but the seven deeper than 0.1 eV were 0.4 off and the worst 1.4; formation energies were 0.5 eV off for Schottky and Frenkel pairs, nearly all in halides, and a like calculation of neutral oxygen vacancies was 0.8 eV off; those tests had no larger supercell."}, "notes": ["Charges from +1 to −1 were calculated, in a supercell of 48 atoms whose images lie 10.3 Å apart. There, at one mean-value k-point, away from Γ, VASP relaxed seven defect structures with PBEsol, and then, with r²SCAN, the best at each charge that the defect held. A relaxation stops, often at its first step in the second functional, once it is predicted to gain under 4 meV more in the first or 8 meV in the second, and that gain is counted. One that runs out of steps may have up to 50 meV left. The size correction (after Kumagai and Oba) uses a static permittivity of 12.3.", "A DX centre isn't ruled out, since the search has missed that deep state of charge −1 in other such donors. Only the nearest neighbours are listed, so longer bonds may be left out."], "values": {"host_band_gap_eV": 0.93, "stable_charges": [1, 0], "further_charges_may_be_stable": true, "transition_levels": [{"charges": "+1/0", "above_valence_band_eV": 0.9, "below_conduction_band_eV": 0.03, "kind": "shallow donor"}], "formation_energy_with_fermi_level_at_valence_band_top_eV": {"+1": -0.21, "0": 0.69}, "formation_energy_with_fermi_level_in_mid_gap_eV": 0.26, "growth_for_these_energies": {"favours_the_defect": "most", "chemical_potentials_from_elements_at_0_K_eV": {"P": -0.36, "Ge": 0.0}, "in_equilibrium_with": ["the phases into which the crystal would decompose, in its place", "elemental Si", "solid SiP from the Materials Project"]}}, "structure": {"cell": {"a": 3.885, "c": 5.493}, "sites": [["Ge", "1a", 0, 0, 0], ["Si", "1c", 0.5, 0.5, 0.5], ["Si", "2g", 0, 0.5, 0.2549]], "relaxed_in": "r²SCAN", "starting_structure": "an ordered model of a disordered alloy, made by putting other elements into a structure from the Materials Project or the Crystallography Open Database and relaxing it with the learned potential PET-OMat"}, "ground_state": {"method": "r²SCAN", "program": "our DFT code", "energy_above_hull_meV_per_atom": 8, "magnetic_order": "none"}, "notes_on_the_results": {"notes": ["Aligned by the mean electrostatic potential, HSE06's valence-band top lies 0.23 eV below r²SCAN's, and its conduction-band bottom 0.12 eV above r²SCAN's, whose gap is 0.57 eV with the supercell's settings. Unless it is said below, a deep level stays put while those edges move, so its depth changes by that edge's shift.", "With r²SCAN, VASP also relaxed the states that are stable or nearly so in a larger supercell, of 96 atoms whose images lie 13.5 Å apart, and corrected them likewise. That changed their energies by +0.01 eV at +1. The results include those changes, while the structures and any other state's energy are the first cell's. Counting from the valence-band top, the first cell alone gave (+1/0) shallow, about 0.03 eV from the conduction-band bottom by a hydrogen-like model.", "The level (+1/0) is shallow: no deeper state of its electron was found by a search that began in PBEsol, and a hydrogen-like model with a calculated band mass of 0.33 free-electron masses binds it by roughly 0.03 eV.", "At a charge of +1, it has 4 Si at 2.34 Å, where Ge had 4 Si at 2.39 Å.", "These energies put the crystal 8 meV per atom above its competing phases of other formulas, which is within the functional's error, so it is taken as level with them, which narrows the chemical potentials' range or fixes them.", "With the Fermi level less than 0.21 eV above the valence-band top its energy is below zero, so it would form until it had pushed the Fermi level back.", "The remaining notes are on the crystal's structure and ground state.", "At its size, the gap in r²SCAN is typically 20 to 40% too narrow, by our tests, and can be under half the real one."]}, "run_times": {"this_property": ["Our DFT code, r²SCAN single point (4 atoms, 108 k-points): 3 s on 4 vCPUs (AMD EPYC).", "Our DFT code, HSE06 single point with band energies (4 atoms, 245 k-points, bands at 4 k-points): 32 s on 16 vCPUs (AMD EPYC).", "Our DFT code, r²SCAN single point with band energies (4 atoms, 216 k-points, bands at 4 k-points): 5 s on 4 vCPUs (AMD EPYC).", "Our DFT code, r²SCAN DFPT Γ-point phonons, permittivity and Born charges with their ground state (4 atoms, 256 k-points, 1,372-point k-mesh for the density and further k-points of its own for the field's response): 28 s on 4 vCPUs (AMD EPYC).", "pydefect, finite-size charge corrections, 7 runs: 2 to 3 s each on 4 vCPUs (AMD EPYC), summing to 15 s.", "Its runs, timed or not, include those on the perfect crystal, and any on an element, but not those behind its hull of competing phases."]}}